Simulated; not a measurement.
{"formula": "ZrAu2Zn6", "space_group": "C2/m", "property": "Mössbauer parameters", "of": {"nucleus": "197Au"}, "method": {"name": "r²SCAN", "program": "dft", "known_error": "Those of linear gold(I) were 11 to 38% too small, and those of square-planar gold(III) up to 1.9 mm/s off, most of all where the measured one is near zero."}, "notes": ["Spin–orbit coupling is left out, which can move the gradients at and beside Au. In our tests it moved some heavy elements' by next to nothing, and Bi's in Bi₂Se₃ by over half.", "The line was fitted to shifts from −1.47 to +2.45 mm/s, so one outside that range may be further off."], "caution": "The crystal's structure or ground state is in some doubt; see the notes after the results.", "structure": {"cell": {"a": 8.404, "b": 4.222, "c": 8.352, "beta": 106.65}, "sites": [["Zr", "2a", 0, 0, 0], ["Au", "4i", 0.2964, 0, 0.7936], ["Zn", "4i", 0.0237, 0, 0.3521], ["Zn", "4i", 0.3387, 0, 0.4629], ["Zn", "4i", 0.3732, 0, 0.1535]], "relaxed_in": "r²SCAN", "starting_structure": "a calculated one from the Alexandria database"}, "values": {"sites": {"Au": {"isomer_shift_mm_per_s": null, "quadrupole_splitting_mm_per_s": 1.54, "Vzz_1e21_V_per_m2": 13.2, "asymmetry": 0.79, "Vzz_axis": "towards a neighbouring Zn"}}}, "ground_state": {"method": "r²SCAN", "program": "dft", "energy_above_hull_meV_per_atom": 65, "magnetic_order": "none"}, "notes_on_the_results": {"notes": ["The parameters are for atoms at rest. Velocities are for the γ ray of 77.3 keV. The splitting has the sign of eQVzz, for the ground level's tabulated quadrupole moment Q of +547 mb (Stone, IAEA, INDC(NDS)-0833, 2021).", "At Au the isomer shift comes out as +3.02 mm/s.", "By Löwdin's projections in the DFT code, Au's d orbitals hold 9.70 electrons, and dxy + dx²−y² − (dxz + dyz)/2 − dz² is −0.02, with z along the axis of Vzz. These counts move charge from anions to cations, so they compare only between sites with like neighbours, and to about 0.03 electron. A positive imbalance makes Vzz more positive, but uneven p orbitals, which aren't counted, often outweigh it.", "The isomer shift is against a source in Pt, from the density at the nucleus by a straight line that is fitted to the measured shifts of 12 sites. It misses those by nearly a fifth of their range, so the shift isn't given as a value.", "The remaining notes are on the crystal's structure and ground state.", "Started from a learned potential's guess instead, DFT relaxes the crystal into another form, with space group C2/m and 16.18 Å³ per atom, which is 11 meV per atom lower, and which the energy above the hull doesn't count."]}, "run_times": {"this_property": ["r²SCAN single point with electric field gradients (9 atoms, 2,800 k-points): 35 s on 16 vCPUs (Intel Xeon).", "r²SCAN single point with electric field gradients on a coarser k-mesh as a check (9 atoms, 1,512 k-points): 2.3 min on 4 vCPUs (Intel Xeon).", "r²SCAN single point (9 atoms, 648 k-points): 20 s on 16 vCPUs (AMD EPYC).", "Together these used 24 vCPU-minutes."]}}